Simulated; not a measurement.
{"material": "amorphous SiO₂/largely crystalline HfO₂ with an oxide layer of Th", "family": "dipole layers between amorphous silica and largely crystalline hafnia", "design": {"dopant": "Th", "codopant": null, "share": 50}, "added_cations_1e14_per_cm2": {"Th": 7.26}, "method": "Learned potentials made this structure. NEP89 quenched the two films, and PET-MAD relaxed them, and then, with every mass set to 25 u, melted the middle of the stack at 5000 K, held it at 3200 K for 4.5 ps, cooled it to 1400 K in 9 ps and then to 100 K, and relaxed it. r²SCAN at 500 eV (PAW, Γ point, dipole correction) then relaxed it for up to 12 steps, towards 0.12 eV/Å. Atoms tagged 0 stayed where the potentials put them, and those tagged 2 moved as one body. The undoped stacks' and crystalline oxides' values were calculated beforehand in the DFT code, with the same PAW files. A threshold shift is the vacuum step of a blank, which is the same stack with a layer of HfO₂, less this stack's.", "check_against_measurements": "This method missed its check: for six elements, differences between mean shifts were 0.32 V off, where 0.25 was allowed and predicting no change gives 0.44. That supports a large change's direction, and not its size. The other quantities are unchecked. No measured shift was compared for Th.", "limits": "There is no silicon channel, gate metal or fixed charge, and the layer was put at the interface by hand. The potentials have no explicit long-range electrostatics. PET-MAD's energies favour large dipoles more than r²SCAN's do, so it probably exaggerates differences between layers. The slab's free faces can set its gap. The melt's height is fixed by an assumed volume for each oxide, which the added thickness mostly repeats.", "note": "This is one small glass. Its step scatters from glass to glass by 0.6 to 1.2 V, depending on the layer, so only the mean of many is a prediction. A state's shares are as the DFT code divides it among the atoms, and another division would give other shares.", "zero_of_the_shifts": "The blank only adds HfO₂ to HfO₂, which should shift nothing, yet its vacuum step lies 0.26 ± 0.05 V from that of the stack with no layer, for an unknown cause. So the zero of these shifts is unsure by about that much, and those from the blank were mostly more negative than the measured ones.", "threshold_shift_of_all_cells_V": {"mean": -0.469, "standard_error": 0.066, "cells": 127, "mean_from_the_stack_with_no_layer": -0.197}, "r2SCAN": {"vacuum_step_hafnia_less_silica_eV": -1.917, "slab_gap_eV": 3.87, "highest_filled_state_shares": {"O": 0.95, "Si": 0.03, "Hf": 0.0, "Th": 0.02}, "lowest_empty_state_shares": {"O": 0.43, "Si": 0.0, "Hf": 0.46, "Th": 0.12}, "threshold_shift_V": 0.455, "largest_force_left_eV_per_angstrom": 0.114, "dopants": {"Th": {"effective_coordination_number": 5.95, "oxygen_bond_angstrom": 2.356, "share_of_its_oxygens_on_Si": 0.35, "share_of_its_oxygens_on_Hf": 0.75}}, "Si_O_Si_bridges": 41, "oxygens_on_one_Si": 14, "O_O_bonds": 0}, "structure_from_the_learned_potentials": {"cell_angstrom": [10.5, 10.5, 30.0], "elements": "O Si O O O O O O O O O O O Si Si Si O O Si Si O O O O Si Si O Si Si O Si O Si O O O O Si O Si Si O O O Si O O O O O Si O O O O O O O Si O Si O Si O O Si Si Si Si O O O Hf O O Hf Hf O O O O O O O O O O O O Hf O O O Hf O Hf O O O O O O Hf O Hf O O Hf Hf Hf O O Hf O O O Hf Hf O O O O Hf O Hf Hf O Hf O Hf O Hf O O Hf Hf O O O Hf O O O Hf O Th O Th Th O O O O O O O O O O O O Th Th Th O Th Th O", "tags": "011001110001000011001101111100011001001110000010100101100001111000110011111211222221112122211112112122211122112122221122112121221122211222111212111111111111111111111111", "positions_angstrom": [[9.02, 7.674, 6.239], [8.873, 8.408, 12.319], [2.581, 5.571, 12.723], [6.569, 7.898, 8.849], [5.704, 0.952, 7.891], [3.334, 0.143, 13.884], [2.046, 2.589, 12.518], [2.461, 1.678, 10.016], [7.184, 9.766, 6.302], [5.627, 4.313, 5.673], [6.888, 3.154, 7.558], [9.759, 2.576, 12.45], [9.786, 10.264, 6.199], [10.114, 6.482, 6.577], [3.222, 9.884, 6.52], [6.782, 3.162, 5.93], [0.086, 5.126, 12.568], [3.546, 7.58, 10.927], [4.653, 4.762, 6.939], [9.652, 3.538, 6.214], [5.535, 5.69, 10.4], [1.097, 6.926, 10.832], [3.261, 10.345, 8.072], [5.993, 2.916, 9.898], [0.124, 9.098, 14.432], [2.24, 7.812, 10.011], [1.897, 9.439, 9.943], [1.354, 5.539, 11.618], [9.175, 4.836, 8.836], [6.327, 1.685, 5.439], [5.993, 0.391, 6.367], [6.977, 10.083, 10.265], [3.088, 9.385, 14.902], [0.166, 2.249, 6.072], [3.303, 5.57, 6.514], [8.304, 4.336, 13.392], [5.41, 5.811, 7.905], [2.508, 6.942, 6.932], [5.93, 8.38, 11.978], [5.401, 4.084, 10.861], [7.752, 8.847, 9.544], [2.224, 7.022, 8.524], [3.272, 8.268, 6.439], [9.987, 6.098, 8.169], [8.67, 9.215, 6.73], [1.891, 0.118, 5.898], [8.667, 8.151, 10.708], [4.352, 3.371, 7.776], [8.559, 7.083, 13.133], [10.084, 5.055, 5.767], [0.534, 0.724, 6.602], [9.339, 4.329, 10.438], [1.067, 7.062, 6.22], [1.652, 8.739, 14.688], [5.988, 4.342, 12.321], [8.748, 9.251, 8.351], [8.274, 3.358, 5.358], [9.363, 3.619, 7.797], [5.638, 2.512, 8.364], [3.889, 3.639, 11.012], [6.585, 9.836, 11.834], [7.464, 2.056, 14.664], [9.387, 4.101, 12.08], [4.597, 10.316, 5.799], [0.81, 0.624, 8.231], [6.348, 6.304, 9.105], [2.422, 2.976, 11.004], [4.832, 0.78, 13.757], [2.168, 0.381, 9.121], [7.698, 5.417, 9.1], [10.341, 8.886, 12.865], [5.601, 0.484, 12.369], [1.968, 2.172, 20.509], [9.134, 6.101, 19.964], [2.363, 7.802, 19.157], [2.069, 0.791, 24.209], [0.759, 3.936, 17.405], [0.385, 8.549, 20.915], [3.818, 7.19, 24.641], [3.818, 9.997, 24.582], [7.317, 9.999, 24.589], [7.32, 1.94, 24.64], [3.818, 4.747, 24.587], [3.62, 5.784, 20.444], [5.219, 2.649, 16.191], [6.889, 4.636, 15.853], [9.058, 4.794, 22.633], [7.658, 7.073, 17.291], [9.067, 7.515, 22.826], [9.068, 0.793, 24.212], [5.567, 10.042, 22.628], [7.49, 8.817, 20.951], [8.98, 9.139, 18.821], [5.32, 4.469, 20.431], [0.427, 3.611, 20.971], [2.069, 6.042, 24.214], [7.969, 9.743, 12.685], [7.202, 3.671, 20.895], [9.057, 10.043, 22.628], [5.886, 8.667, 18.809], [7.316, 4.75, 24.595], [5.567, 4.794, 22.632], [5.57, 0.792, 24.213], [7.665, 0.936, 20.25], [4.374, 7.351, 19.425], [3.76, 3.115, 21.009], [3.818, 1.938, 24.639], [0.319, 3.378, 23.114], [4.945, 4.742, 16.791], [1.668, 9.629, 19.655], [2.066, 4.789, 22.631], [3.416, 9.877, 16.42], [3.82, 8.628, 23.111], [2.069, 2.263, 22.822], [5.568, 7.515, 22.828], [2.066, 10.038, 22.626], [9.53, 9.968, 16.966], [9.051, 4.156, 20.235], [0.316, 9.997, 24.579], [0.319, 7.19, 24.639], [6.156, 6.267, 19.902], [5.505, 0.847, 18.053], [0.319, 8.627, 23.11], [7.493, 9.804, 16.6], [7.318, 3.383, 23.116], [6.814, 1.215, 16.454], [7.32, 7.191, 24.642], [3.819, 3.379, 23.113], [10.247, 4.43, 15.693], [6.314, 3.642, 14.184], [0.32, 1.938, 24.638], [9.067, 6.044, 24.217], [5.571, 2.265, 22.828], [4.067, 8.782, 20.884], [9.106, 10.206, 20.556], [5.569, 6.043, 24.218], [9.068, 2.267, 22.826], [0.317, 4.748, 24.585], [4.626, 6.648, 17.452], [7.734, 7.454, 19.239], [0.829, 10.106, 17.958], [2.068, 7.512, 22.824], [5.118, 3.88, 18.582], [7.318, 8.632, 23.114], [9.761, 8.284, 15.579], [4.706, 6.807, 12.712], [2.986, 4.182, 16.61], [9.737, 2.312, 14.654], [3.406, 1.576, 17.275], [1.874, 2.675, 18.625], [4.617, 4.927, 14.593], [0.472, 0.729, 20.516], [4.105, 8.192, 14.504], [3.12, 0.619, 19.652], [4.631, 2.39, 13.743], [1.471, 2.333, 15.828], [1.546, 4.281, 10.561], [5.634, 0.178, 15.051], [1.134, 5.46, 18.564], [10.288, 0.093, 14.983], [6.464, 7.076, 14.71], [5.646, 10.482, 20.222], [2.718, 3.731, 14.276], [8.513, 6.192, 15.165], [9.58, 3.596, 18.465], [1.345, 6.231, 20.495], [5.758, 8.378, 16.285], [8.875, 1.389, 16.817]]}, "structure_after_r2SCAN": {"cell_angstrom": [10.5, 10.5, 30.0], "elements": "O Si O O O O O O O O O O O Si Si Si O O Si Si O O O O Si Si O Si Si O Si O Si O O O O Si O Si Si O O O Si O O O O O Si O O O O O O O Si O Si O Si O O Si Si Si Si O O O Hf O O Hf Hf O O O O O O O O O O O O Hf O O O Hf O Hf O O O O O O Hf O Hf O O Hf Hf Hf O O Hf O O O Hf Hf O O O O Hf O Hf Hf O Hf O Hf O Hf O O Hf Hf O O O Hf O O O Hf O Th O Th Th O O O O O O O O O O O O Th Th Th O Th Th O", "tags": "011001110001000011001101111100011001001110000010100101100001111000110011111211222221112122211112112122211122112122221122112121221122211222111212111111111111111111111111", "positions_angstrom": [[9.02, 7.674, 6.239], [8.934, 8.385, 12.234], [2.622, 5.627, 12.64], [6.569, 7.898, 8.849], [5.704, 0.952, 7.891], [3.342, 0.123, 13.81], [1.989, 2.598, 12.471], [2.506, 1.698, 9.976], [7.184, 9.766, 6.302], [5.627, 4.313, 5.673], [6.888, 3.154, 7.558], [9.759, 2.514, 12.271], [9.786, 10.264, 6.199], [10.114, 6.482, 6.577], [3.222, 9.884, 6.52], [6.782, 3.162, 5.93], [0.166, 5.059, 12.51], [3.568, 7.586, 10.88], [4.653, 4.762, 6.939], [9.652, 3.538, 6.214], [5.506, 5.662, 10.369], [1.091, 6.95, 10.804], [3.261, 10.345, 8.072], [5.978, 2.875, 9.897], [0.269, 9.018, 14.26], [2.249, 7.829, 9.995], [1.902, 9.453, 9.949], [1.39, 5.556, 11.546], [9.175, 4.836, 8.836], [6.327, 1.685, 5.439], [5.993, 0.391, 6.367], [7.039, 10.117, 10.231], [3.161, 9.312, 14.777], [0.166, 2.249, 6.072], [3.303, 5.57, 6.514], [8.39, 4.306, 13.311], [5.41, 5.811, 7.905], [2.508, 6.942, 6.932], [6.029, 8.332, 11.846], [5.412, 4.056, 10.838], [7.754, 8.843, 9.524], [2.224, 7.022, 8.524], [3.272, 8.268, 6.439], [9.987, 6.098, 8.169], [8.67, 9.215, 6.73], [1.891, 0.118, 5.898], [8.689, 8.123, 10.644], [4.352, 3.371, 7.776], [8.697, 7.041, 13.035], [10.084, 5.055, 5.767], [0.534, 0.724, 6.602], [9.385, 4.35, 10.398], [1.067, 7.062, 6.22], [1.782, 8.564, 14.485], [6.108, 4.301, 12.239], [8.748, 9.251, 8.351], [8.274, 3.358, 5.358], [9.363, 3.619, 7.797], [5.638, 2.512, 8.364], [3.906, 3.629, 11.095], [6.637, 9.807, 11.779], [7.595, 1.986, 14.482], [9.44, 4.072, 12.008], [4.597, 10.316, 5.799], [0.81, 0.624, 8.231], [6.348, 6.304, 9.105], [2.426, 2.982, 10.97], [4.834, 0.772, 13.665], [2.168, 0.381, 9.121], [7.698, 5.417, 9.1], [10.421, 8.89, 12.702], [5.61, 0.421, 12.301], [2.139, 2.137, 20.262], [9.301, 6.048, 19.725], [2.52, 7.761, 18.927], [2.232, 0.761, 23.948], [0.913, 3.869, 17.187], [0.54, 8.504, 20.667], [3.981, 7.16, 24.379], [3.98, 9.967, 24.32], [7.479, 9.969, 24.328], [7.482, 1.91, 24.378], [3.981, 4.718, 24.325], [3.775, 5.752, 20.21], [5.398, 2.656, 16.021], [7.028, 4.599, 15.721], [9.221, 4.764, 22.372], [7.793, 7.039, 17.114], [9.23, 7.486, 22.564], [9.23, 0.764, 23.95], [5.73, 10.012, 22.366], [7.647, 8.804, 20.713], [9.108, 9.091, 18.587], [5.473, 4.458, 20.193], [0.576, 3.572, 20.711], [2.231, 6.012, 23.952], [8.01, 9.697, 12.656], [7.35, 3.632, 20.658], [9.22, 10.013, 22.366], [6.028, 8.646, 18.59], [7.479, 4.72, 24.333], [5.73, 4.764, 22.371], [5.732, 0.762, 23.951], [7.858, 0.91, 19.969], [4.532, 7.319, 19.204], [3.937, 3.075, 20.762], [3.981, 1.908, 24.378], [0.482, 3.348, 22.852], [5.075, 4.752, 16.602], [1.873, 9.588, 19.462], [2.229, 4.76, 22.369], [3.465, 9.757, 16.31], [3.983, 8.598, 22.849], [2.232, 2.233, 22.56], [5.731, 7.485, 22.566], [2.228, 10.008, 22.365], [9.692, 9.915, 16.759], [9.191, 4.101, 19.994], [0.479, 9.968, 24.317], [0.482, 7.16, 24.378], [6.309, 6.258, 19.7], [5.638, 0.775, 17.826], [0.482, 8.597, 22.848], [7.668, 9.8, 16.337], [7.481, 3.353, 22.855], [6.994, 1.212, 16.284], [7.482, 7.162, 24.38], [3.982, 3.349, 22.852], [10.485, 4.334, 15.431], [6.411, 3.572, 14.083], [0.483, 1.909, 24.377], [9.23, 6.014, 23.955], [5.733, 2.236, 22.566], [4.197, 8.783, 20.64], [9.284, 10.177, 20.295], [5.732, 6.013, 23.956], [9.231, 2.237, 22.564], [0.48, 4.718, 24.323], [4.743, 6.654, 17.252], [7.901, 7.411, 19.04], [0.965, 10.039, 17.803], [2.231, 7.482, 22.562], [5.306, 3.859, 18.368], [7.481, 8.602, 22.852], [9.896, 8.231, 15.409], [4.789, 6.775, 12.613], [3.121, 4.177, 16.454], [9.9, 2.199, 14.444], [3.562, 1.511, 17.005], [2.042, 2.63, 18.391], [4.722, 4.913, 14.458], [0.651, 0.685, 20.3], [4.257, 8.206, 14.35], [3.3, 0.598, 19.422], [4.659, 2.375, 13.63], [1.663, 2.267, 15.65], [1.611, 4.311, 10.476], [5.644, 0.215, 14.974], [1.244, 5.452, 18.264], [10.54, 0.023, 14.83], [6.58, 7.028, 14.594], [5.806, 10.463, 19.975], [2.757, 3.81, 14.159], [8.633, 6.122, 15.036], [9.704, 3.554, 18.228], [1.483, 6.195, 20.206], [5.903, 8.394, 16.111], [9.074, 1.354, 16.599]]}, "run_times": ["melt and quench of 2 cells with the learned potential PET-MAD, 64 runs (168 atoms): 2,776 to 5,001 s each on 4 vCPUs (AMD EPYC, Intel Xeon).", "r²SCAN relaxation, 127 runs (168 atoms): 162 to 802 s each on 16 vCPUs (AMD EPYC, Intel Xeon).", "HSE06 single point, 4 runs (168 atoms): 509 to 933 s each on 16 vCPUs (AMD EPYC, Intel Xeon)."]}